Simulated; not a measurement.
{"formula": "HfRh", "space_group": "Pm-3m", "property": "dilute substitutional solute", "of": {"solute": "Si"}, "method": {"name": "r²SCAN supercell, relaxed in a fixed cell and corrected for its strain", "program": "dft", "known_error": "In pure non-magnetic metals, plain r²SCAN missed 22 measured heats of solution by 0.13 eV on average and up to 0.5, 32 changes of volume by 0.6 Å³ and up to 3.8, with transition metals' the worst, and 18 bindings with a vacancy by 0.07 eV and up to 0.2, and all three heats at saturation were 0.3 to 0.7 eV too high; no compound was checked."}, "notes": ["One atom of Si took the place of one of Rh or Hf in a supercell of 54 atoms that repeats every 9.8 Å, and the atoms were relaxed in the fixed cell. Each of two unlike sites was calculated.", "The values leave out spin–orbit coupling.", "The remaining notes are on the crystal's structure and ground state.", "A real form can lie above another if it is made at high pressure or temperature. DFT can also misrank two forms, as r²SCAN puts rutile above anatase, and hcp Co above bcc."], "caution": "Some of these results are doubtful; see the notes after them.", "structure": {"cell": {"a": 3.254}, "sites": [["Hf", "1a", 0, 0, 0], ["Rh", "1b", 0.5, 0.5, 0.5]], "relaxed_in": "r²SCAN", "starting_structure": "a measured one from the Crystallography Open Database"}, "values": {"replaces": "Rh", "heat_of_solution_from_its_element_eV": -0.29, "chemical_potential_of_the_replaced_atom_for_that_heat_from_its_element_eV": -1.53, "heat_of_solution_at_saturation_eV": 1.47, "change_of_volume_Å3_per_solute_atom": 1.0}, "ground_state": {"method": "r²SCAN", "program": "dft", "energy_above_hull_meV_per_atom": 71, "magnetic_order": "none"}, "notes_on_the_results": {"notes": ["Its heat of solution on Rh is −0.29 eV, counted from Si (space group Fd-3m), so dissolving it gives off heat. That is for the growth of the host that favours the solute most, with a chemical potential, counted from the element at 0 K, of −1.53 eV for Rh, in equilibrium with solid Hf₅Rh₃ from Alexandria. The heat would be 0.12 eV on Hf, in the growth that favours each. So those differences needn't be site preferences. The Si prefers the site of Rh to that of Hf by 0.64 eV where the host is grown poorest in Rh, and the site of Rh to that of Hf by 0.19 eV where it is poorest in Hf. At saturation the heat on Rh is 1.47 eV, with chemical potentials, counted from the elements at 0 K, of −1.61 eV for Si and −1.37 eV for Rh, in equilibrium with solid HfRhSi from the Materials Project and solid Hf₂Si from the Materials Project. The higher the heat at saturation, the less dissolves.", "With the Si on Rh, relaxing moves the nearest atoms: 8 Hf by 0.01 Å outwards; 6 Rh by 0.06 Å outwards. The Si stays on the site, and as nearest neighbours has 8 Hf at 2.83 Å and 6 Rh at 3.31 Å. By the cell's stress and the host's bulk modulus, each atom of Si would swell the crystal by 1.0 Å³, or 6% of a mean atom's volume. The Si has next to no moment.", "On Hf the Si would change the volume by −6.9 Å³, and has 8 Rh at 2.48 to 2.82 Å and 6 Hf at 3.22 Å.", "No site between the atoms was calculated. Each cell was relaxed again after the Si had been pushed 0.3 Å off its place, so that no symmetry could hold it. That lowered the cell's energy by 0.07 eV for the lone Si on Hf, and the results above are for that form. A lower form may still have been missed. Zero-point motion and the entropy of vibrations are left out.", "The remaining notes are on the crystal's structure and ground state.", "The crystal lies 71 meV per atom above another structure of this formula, one built by analogy with a form of ZrRh, in space group Cmcm."]}, "run_times": {"this_property": ["Choice of a supercell: 3 s on 16 vCPUs (AMD EPYC).", "r²SCAN single point, 3 runs (2 atoms, 6,912 k-points): 4 to 8 s each on 4 vCPUs (AMD EPYC), summing to 16 s.", "r²SCAN single point, 7 runs (54 atoms): from 31 s to 12 min (both of those: 3×3×3 k-mesh, spin-polarised) on 16 vCPUs, summing to 26 min.", "r²SCAN relaxation in a fixed cell, 8 runs (54 atoms, 3×3×3 k-mesh): from 28 s (6 steps) to 19 min (spin-polarised, 6 steps) on 16 vCPUs, summing to 33 min.", "Together these used 16 vCPU-hours.", "Its runs, timed or not, include those on the perfect crystal, but not any shared ones behind its elements' energies and its competing phases."]}}